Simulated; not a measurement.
{"formula": "LuMnRh2", "space_group": "Fm-3m", "property": "magnetic ground state among collinear orders", "method": {"name": "r²SCAN", "program": "dft", "known_error": "On metals of V to Ni other than oxides and halides in our tests, it told rightly whether a magnet has a net moment or is an antiferromagnet in 82 of 96, made strong magnets' net moments 14% too large on average, and gave moments to 13 of 22 that have no magnetic order. Its competing phases and elements may have used any of our builds. Put on one zero, their energies agreed within 0.13 meV per atom in nine of ten, but about one magnetic run in fifty ended in another state."}, "notes": ["The moments are spins alone, and a site's is that within a sphere whose radius is about 0.4 of its atom's shortest bond.", "The polarisation is averaged over about 0.1 eV.", "Moments that are too large can reverse the polarisation's sign, as they do in iron.", "In our tests r²SCAN made most magnetic metals' net moments too large, a few by over half. A weak moment can be several times too large, and even a large one may not be real."], "caution": "Some of these results are doubtful; see the notes after them.", "structure": {"cell": {"a": 6.382}, "sites": [["Lu", "4a", 0, 0, 0], ["Mn", "4b", 0.5, 0.5, 0.5], ["Rh", "8c", 0.25, 0.25, 0.25]], "relaxed_in": "r²SCAN", "starting_structure": "a calculated one from the Alexandria database"}, "values": {"magnetic_order": "ferromagnetic", "kind_of_order_is_decided_in_this_method": true, "net_moment_μB_per_formula_unit": 4.61, "magnetisation_T": 0.83, "site_moments_μB": {"Lu": -0.08, "Mn": 4.06, "Rh": 0.39}, "spin_polarisation_at_fermi_level_percent": 28, "list_of_orders": [{"order": "parallel spins", "energy_meV_per_magnetic_atom": 0}, {"order": "spins opposed in 1/4 of the Mn–Mn pairs at 4.51 Å and half at 6.38 Å", "energy_meV_per_magnetic_atom": 28}, {"order": "spins opposed in half of the Mn–Mn pairs at 4.51 Å and all at 6.38 Å", "energy_meV_per_magnetic_atom": 38}, {"order": "spins opposed in 2/3 of the Mn–Mn pairs at 4.51 Å and 1/3 at 6.38 Å", "energy_meV_per_magnetic_atom": 79}]}, "ground_state": {"method": "r²SCAN", "program": "dft", "energy_above_hull_meV_per_atom": 0}, "notes_on_the_results": {"notes": ["By their coarse meshes of k-points, the list's energies can be several meV off.", "This is the lowest state found from six collinear starts. The list's distances and energies, per Mn, are from rougher runs with fewer k-points, on the structure relaxed from parallel spins. With the two compared states relaxed and with the full k-points, the best other state (spins opposed in half of the pairs at 4.51 Å and all at 6.38 Å) lies 29 meV per Mn higher. The list leaves out further states, from +96 up.", "It isn't a half-metal: the majority spin has a gap of 0.23 eV, but the Fermi level lies 0.16 eV above it."]}}